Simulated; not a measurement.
{"formula": "Y4Mg3", "space_group": "I4/mmm", "property": "Bader charges", "method": {"name": "r²SCAN, with Bader's analysis of the density", "program": "our DFT code", "known_error": "In our tests on over 100 crystals, our DFT code's and VASP's mean charges of an element differed by 0.01 e in the median, and by about 0.3 e at most, in perchlorates, where our DFT code's match a calculation with all the electrons."}, "notes": ["Sites are numbered by element in the order of the structure's list, and are given only where an element's atoms differ by 0.05 e or more.", "A Bader charge is not an oxidation state: in a salt it's usually smaller, and in an alloy it also counts how the atoms share the space.", "Our own script averages the atoms' charges, and gives any maximum of the density on a bond between two like atoms of a non-metal or metalloid to those atoms.", "Electrons between the atoms, as in an electride, count as an atom's unless the density has a maximum there.", "The remaining notes are on the crystal's structure and ground state.", "r²SCAN can give a metal moments that are too large, or that the real one lacks, and can choose the wrong order."], "caution": "Some of these results are doubtful; see the notes after them.", "values": {"mean_charges_e": {"Y": null, "Mg": -0.63}, "charges_of_unlike_sites_e": {"Mg1": -0.93, "Mg2": -0.48}, "mean_basin_volumes_Å3": {"Y": 26.9, "Mg": 29.7}, "electrons_outside_the_atoms_per_formula_unit": null}, "structure": {"cell": {"a": 3.615, "c": 31.073}, "sites": [["Y", "4e", 0, 0, 0.1493], ["Y", "4e", 0, 0, 0.4306], ["Mg", "2a", 0, 0, 0], ["Mg", "4e", 0, 0, 0.2778]], "relaxed_in": "r²SCAN", "starting_structure": "a calculated one from the Alexandria database"}, "ground_state": {"method": "r²SCAN", "program": "our DFT code", "energy_above_hull_meV_per_atom": 48, "magnetic_order": "ferromagnetic", "kind_of_order_is_decided_in_this_method": false}, "notes_on_the_results": {"notes": ["The density has maxima away from the nuclei, whose 0.68 electrons per formula unit belong to no atom.", "Some are so faint that a small change of the density could remove them. Y has +0.64 e with them and about +0.47 without, so its charge is not settled.", "The basins leave out 3% of the cell, where the density is under 0.001 electrons per bohr³ or belongs to no atom.", "The remaining notes are on the crystal's structure and ground state.", "The magnetic order is undecided, since the lowest states are too close to rank with confidence."]}, "run_times": {"this_property": ["Our DFT code, r²SCAN single point with Bader charges (7 atoms, 484 k-points, spin-polarised): 78 s on 4 vCPUs (AMD EPYC)."]}}